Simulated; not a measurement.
{"formula": "Ca4LuO(BO3)3", "space_group": "Cm", "property": "phonon spectrum", "method": {"name": "harmonic phonons by finite displacements in r²SCAN", "program": "The DFT code for the forces and phonopy 4.13 for the interpolation, with our own scripts for the force constants and sums", "known_error": "In our tests of r²SCAN on insulators without moments, the highest optical frequency at Γ, without any longitudinal shift, was typically 1.3% from the measured one (91 crystals) and the entropy at 298 K 1.2% (62), with nine in ten within about 6 and 4%, but one soft polar mode was 30% too low."}, "notes": ["The force constants are from frozen waves at 6 distinct wavevectors, on a superlattice that is at least 6 Å across.", "The LO–TO splitting is from Born charges and ε∞ found by perturbation theory with r²SCAN.", "The optical frequencies at Γ are without the shift of the longitudinal modes.", "On a superlattice under 10 Å across the displacements may be off by 5% or more, since it has few of the long waves on which they rest.", "The sums over the modes are given whether or not the crystal survives to each temperature, and leave out anharmonicity and thermal expansion.", "An instability between the calculated wavevectors could be missed, as could a weak one to a uniform strain.", "The Debye temperature is that of a Debye spectrum with the same mean frequency, and can lie far from the usual one, which rests on the sound waves.", "The dispersion's lines are in the reciprocal axes of the conventional cell, and run from Γ up to the wave that doubles the primitive cell. A point with * is interpolated, which is least sure for the lowest branches, and can make a real mode imaginary. At ζ = 0 the longitudinal modes have their shift for that direction. On a superlattice under 10 Å across, a low mode with * can be off by half or more, as one was in our test of HfVGe.", "Wavevectors q are in the reciprocal axes of the conventional cell. After ≡ comes the shortest equivalent one.", "The remaining notes are on the crystal's structure and ground state.", "The gap in r²SCAN is typically 20 to 30% too narrow, by our tests."], "values": {"has_imaginary_modes": false, "highest_frequency_cm-1": 1375, "optical_frequencies_at_gamma_cm-1": [72, 89, 104, 111, 130, 137, 149, 149, 161, 176, 198, 214, 243, 244, 246, 247, 255, 270, 274, 281, 296, 296, 303, 306, 310, 316, 317, 327, 331, 344, 373, 376, 462, 589, 599, 603, 613, 628, 632, 737, 742, 744, 939, 942, 954, 1233, 1261, 1279, 1297, 1321, 1363], "highest_longitudinal_frequency_at_gamma_cm-1": 1370, "frequencies_at_zone_boundary_cm-1": {"q = (1, 0, 0) ≡ (0, 1, 0)": [41, 56, 57, 71, 85, 107, 116, 119, 130, 137, 155, 170, 189, 210, 219, 223, 244, 246, 254, 261, 269, 271, 278, 285, 297, 297, 309, 316, 319, 320, 333, 343, 373, 408, 416, 463, 590, 598, 607, 615, 623, 639, 737, 743, 744, 939, 942, 954, 1254, 1257, 1282, 1334, 1358, 1367], "q = (1/2, 1/2, 0)": [50, 56, 79, 86, 91, 98, 113, 121, 125, 136, 160, 170, 184, 204, 208, 225, 242, 246, 255, 258, 266, 269, 270, 288, 296, 307, 312, 319, 321, 322, 341, 349, 374, 382, 397, 488, 590, 597, 607, 619, 628, 638, 737, 742, 744, 940, 941, 955, 1248, 1263, 1276, 1332, 1366, 1375], "q = (1/2, 1/2, 1/2)": [71, 85, 104, 116, 122, 137, 157, 160, 162, 180, 187, 195, 207, 223, 229, 235, 250, 257, 259, 260, 284, 288, 294, 302, 306, 310, 313, 319, 325, 335, 342, 350, 356, 373, 419, 485, 590, 597, 602, 612, 613, 621, 768, 768, 775, 935, 936, 946, 1242, 1247, 1254, 1272, 1291, 1292], "q = (1, 0, 1/2) ≡ (0, 1, 1/2)": [72, 96, 104, 125, 133, 134, 151, 152, 166, 176, 191, 196, 199, 214, 215, 238, 246, 250, 268, 270, 280, 294, 295, 305, 306, 312, 314, 321, 322, 325, 342, 344, 364, 384, 418, 482, 588, 596, 604, 608, 616, 622, 768, 768, 775, 934, 936, 947, 1241, 1242, 1259, 1270, 1286, 1299], "q = (0, 0, 1/2)": [78, 87, 105, 120, 131, 135, 144, 173, 180, 182, 187, 196, 205, 207, 213, 231, 237, 254, 264, 264, 284, 290, 294, 299, 306, 311, 315, 324, 327, 334, 345, 356, 359, 366, 421, 485, 587, 598, 598, 616, 617, 618, 767, 769, 775, 934, 937, 946, 1242, 1247, 1253, 1273, 1287, 1296]}, "dispersion_cm-1": {"(ζ, 0, 0)": {"ζ = 0": [0, 0, 0, 72, 90, 103, 113, 131, 137, 149, 151, 161, 184, 198, 214, 243, 244, 246, 254, 256, 271, 274, 282, 296, 299, 303, 306, 310, 315, 320, 331, 343, 372, 376, 417, 495, 589, 599, 603, 615, 628, 635, 737, 742, 745, 939, 942, 954, 1254, 1261, 1297, 1321, 1363, 1366], "ζ = 1/2*": [32, 56, 77, 86, 93, 99, 116, 119, 128, 137, 160, 167, 186, 198, 221, 222, 242, 243, 252, 255, 267, 268, 275, 285, 301, 304, 314, 317, 322, 322, 340, 349, 374, 385, 394, 488, 589, 601, 601, 620, 628, 638, 737, 742, 744, 940, 940, 955, 1254, 1258, 1275, 1332, 1366, 1375], "ζ = 1": [41, 56, 57, 71, 85, 107, 116, 119, 130, 137, 155, 170, 189, 210, 219, 223, 244, 246, 254, 261, 269, 271, 278, 285, 297, 297, 309, 316, 319, 320, 333, 343, 373, 408, 416, 463, 590, 598, 607, 615, 623, 639, 737, 743, 744, 939, 942, 954, 1254, 1257, 1282, 1334, 1358, 1367]}, "(0, ζ, 0)": {"ζ = 0": [0, 0, 0, 74, 89, 104, 111, 130, 141, 149, 153, 168, 176, 202, 224, 243, 245, 247, 255, 255, 270, 275, 281, 296, 298, 306, 306, 312, 317, 327, 327, 344, 373, 375, 436, 462, 592, 600, 603, 613, 628, 632, 737, 744, 744, 939, 942, 954, 1233, 1279, 1296, 1321, 1357, 1367], "ζ = 1/2*": [26, 41, 64, 67, 85, 99, 114, 118, 130, 139, 162, 174, 180, 211, 219, 234, 244, 248, 254, 259, 268, 274, 275, 293, 295, 302, 307, 313, 318, 325, 331, 344, 373, 388, 430, 463, 592, 596, 608, 613, 626, 636, 737, 743, 744, 939, 942, 954, 1240, 1274, 1285, 1329, 1357, 1367], "ζ = 1": [41, 56, 57, 71, 85, 107, 116, 119, 130, 137, 155, 170, 189, 210, 219, 223, 244, 246, 254, 261, 269, 271, 278, 285, 297, 297, 309, 316, 319, 320, 333, 343, 373, 408, 416, 463, 590, 598, 607, 615, 623, 639, 737, 743, 744, 939, 942, 954, 1254, 1257, 1282, 1334, 1358, 1367]}, "(0, 0, ζ)": {"ζ = 0": [0, 0, 0, 72, 94, 103, 114, 130, 137, 149, 151, 161, 180, 198, 214, 244, 246, 246, 251, 270, 274, 274, 286, 296, 303, 306, 308, 310, 315, 317, 331, 341, 354, 376, 457, 465, 589, 599, 606, 614, 628, 632, 739, 742, 770, 939, 942, 954, 1233, 1261, 1297, 1306, 1322, 1363], "ζ = 1/4*": [48, 74, 74, 101, 126, 127, 144, 147, 160, 172, 182, 190, 208, 214, 226, 234, 234, 243, 247, 255, 269, 269, 289, 294, 300, 303, 313, 316, 318, 327, 342, 348, 369, 372, 443, 472, 589, 597, 601, 614, 624, 625, 755, 757, 772, 937, 937, 950, 1233, 1257, 1280, 1282, 1307, 1327], "ζ = 1/2": [78, 87, 105, 120, 131, 135, 144, 173, 180, 182, 187, 196, 205, 207, 213, 231, 237, 254, 264, 264, 284, 290, 294, 299, 306, 311, 315, 324, 327, 334, 345, 356, 359, 366, 421, 485, 587, 598, 598, 616, 617, 618, 767, 769, 775, 934, 937, 946, 1242, 1247, 1253, 1273, 1287, 1296]}}, "density_of_states": {"bin_width_cm-1": 100, "percent_of_modes": [7, 16, 22, 18, 4, 4, 7, 6, 0, 6, 0, 0, 8, 3]}, "mean_frequency_cm-1": 466, "mean_frequency_by_element_cm-1": {"Ca": 228, "Lu": 126, "B": 905, "O": 464}, "debye_temperature_of_the_mean_frequency_K": 895, "widest_gap_cm-1": 278, "branch_groups": [{"branches": 36, "range_cm-1": [0, 495], "kinetic_energy_percent": {"O": 54, "Ca": 33}}, {"branches": 6, "range_cm-1": [587, 640], "kinetic_energy_percent": {"O": 91}}, {"branches": 3, "range_cm-1": [737, 775], "kinetic_energy_percent": {"B": 77, "O": 23}}, {"branches": 3, "range_cm-1": [934, 955], "kinetic_energy_percent": {"O": 99}}, {"branches": 6, "range_cm-1": [1233, 1375], "kinetic_energy_percent": {"B": 73, "O": 27}}], "zero_point_energy_meV_per_atom": 86.7, "vibrational_free_energy_meV_per_atom": {"50 K": 87, "100 K": 85, "200 K": 77, "298 K": 62, "600 K": -17, "1000 K": -174}, "vibrational_entropy_J_per_K_mol_atoms": {"50 K": 1.2, "100 K": 4.4, "200 K": 11.7, "298 K": 17.9, "600 K": 31.6, "1000 K": 43.2}, "isochoric_heat_capacity_J_per_K_mol_atoms": {"50 K": 2.5, "100 K": 7.3, "200 K": 13.7, "298 K": 17.1, "600 K": 21.7, "1000 K": 23.6}, "isochoric_specific_heat_at_298_K_J_per_g_K": 0.583, "mean_on_site_force_constant_N_per_m": {"Ca": 145, "Lu": 223, "B": 629, "O": 293}, "rms_displacement_along_one_axis_at_298_K_Å": {"Ca": 0.093, "Lu": 0.075, "B": 0.081, "O": 0.104}, "rms_displacement_along_one_axis_at_0_K_Å": {"Ca": 0.049, "Lu": 0.031, "B": 0.053, "O": 0.061}, "rms_displacement_by_axis_at_298_K_Å": {"Ca": {"a": 0.086, "b": 0.106, "c": 0.084}, "Lu": {"a": 0.068, "b": 0.088, "c": 0.067}, "B": {"a": 0.079, "b": 0.082, "c": 0.082}, "O": {"a": 0.099, "b": 0.109, "c": 0.103}}}, "structure": {"cell": {"a": 8.043, "b": 15.949, "c": 3.487, "beta": 101.05}, "sites": [["Ca", "4b", 0, 0.1116, 0], ["Ca", "4b", 0.1177, 0.3172, 0.3208], ["Lu", "2a", 0.3632, 0, 0.6772], ["B", "2a", 0.7293, 0, 0.3715], ["B", "4b", 0.306, 0.1935, 0.752], ["O", "2a", 0.1943, 0, 0.1], ["O", "2a", 0.5545, 0, 0.2754], ["O", "4b", 0.146, 0.1745, 0.5559], ["O", "4b", 0.3158, 0.4253, 0.4194], ["O", "4b", 0.3318, 0.2677, 0.9531], ["O", "4b", 0.4395, 0.1386, 0.7441]], "relaxed_in": "r²SCAN", "starting_structure": "a calculated one from the Open Quantum Materials Database"}, "ground_state": {"method": "r²SCAN", "program": "dft", "energy_above_hull_meV_per_atom": 7, "magnetic_order": "none"}, "notes_on_the_results": {"notes": ["The zone's boundary is listed only where a wave doubles the cell. The softest mode there has 50% of its kinetic energy on O and 43% on Ca. O moves furthest."]}, "run_times": {"this_property": ["r²SCAN single point (18 atoms, 80 k-points): 22 s on 4 vCPUs (AMD EPYC).", "r²SCAN single point, 253 runs: from 6 s (18 atoms, 80 k-points) to 28 s (36 atoms, 40 k-points) on 16 vCPUs, summing to 65 min.", "r²SCAN DFPT permittivity and Born charges with their ground state (18 atoms, 48 k-points, further k-points of its own for the field's response): 14 s on 16 vCPUs (AMD EPYC).", "phonopy, phonon spectrum and thermal properties from given force constants (18 atoms): 10 s on 4 vCPUs (AMD EPYC).", "phonopy, phonon density of states from given force constants (18 atoms): 6 s on 4 vCPUs (AMD EPYC).", "phonopy, phonon dispersion from given force constants (18 atoms): 2 s on 4 vCPUs (AMD EPYC).", "Together these used 17 vCPU-hours."]}}